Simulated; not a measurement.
{"formula": "Pd2ZnAl2", "space_group": "P4/mbm", "property": "relaxed structure and formation energy", "method": {"name": "r²SCAN", "program": "dft", "known_error": "On alloys and other crystals with few anions or none in our tests, it missed measured formation enthalpies by 0.05 eV per atom and volumes by 1.5% on average. Its competing phases and elements may have used any of our builds. Put on one zero, their energies agreed within 0.13 meV per atom in nine of ten, but about one magnetic run in fifty ended in another state."}, "notes": ["A learned potential took the relaxation's first steps, and DFT finished it. No distortion of lower symmetry was looked for, except any that an order of spins or orbitals brings, so the crystal may be unstable against one.", "The hull is built from a list of measured and predicted phases of these elements, in the same method. Most of those were relaxed by a learned potential and then loosely by DFT, which in a few left the potential's cell as it was.", "In our tests the cohesive energies of 22 transition metals missed by 0.4 eV per atom on average, and a compound carries its elements' errors in proportion.", "The states at the Fermi level are averaged over about 0.1 eV.", "The formation energy is relative to fcc Pd (ferromagnetic in r²SCAN, unlike the real metal; the moments lower that metal by about 10 meV per Pd atom), hcp Zn and fcc Al.", "Our list of phases has no other structure of this formula, so none was compared."], "structure": {"cell": {"a": 7.026, "c": 3.055}, "sites": [["Pd", "4g", 0.1506, 0.6506, 0], ["Zn", "2a", 0, 0, 0], ["Al", "4h", 0.3533, 0.8533, 0.5]], "relaxed_in": "r²SCAN", "before_relaxation": {"source": "a calculated one from the Alexandria database", "space_group": "P4/mbm", "cell": {"a": 7.089, "c": 3.08}, "sites": [["Pd", "4g", 0.1501, 0.6501, 0], ["Zn", "2a", 0, 0, 0], ["Al", "4h", 0.3528, 0.8528, 0.5]]}}, "values": {"formation_energy_eV_per_atom": -0.655, "energy_above_hull_meV_per_atom": 92, "cohesive_energy_eV_per_atom": 4.03, "band_gap_eV": 0.0, "states_at_fermi_level_per_eV_per_atom": 0.17, "unenhanced_sommerfeld_coefficient_mJ_per_K2_per_mol_of_atoms": 0.4, "density_g_per_cm3": 7.31, "volume_Å3_per_atom": 15.08, "magnetic_order": "none", "dimensions_of_bonding": 3, "is_polar": false, "nearest_neighbours_Å": {"Pd–Al": 2.53, "Pd–Zn": 2.67}, "neighbours": {"Pd": "6 Al (2 at 2.53 and 4 at 2.59 Å), 2 Zn at 2.67 Å and 3 Pd (1 at 2.99 and 2 at 3.06 Å)", "Zn": "4 Pd at 2.67 Å, 2 Zn at 3.06 Å and 8 Al at 3.09 Å", "Al": "6 Pd (2 at 2.53 and 4 at 2.59 Å), 3 Al (1 at 2.92 and 2 at 3.06 Å) and 4 Zn at 3.09 Å"}, "lowest_mixture_of_other_formulas": [{"formula": "PdAl", "space_group": "P2_13", "share_of_atoms": 0.582, "formation_energy_eV_per_atom": -0.926, "structure_is_from": "the Materials Project"}, {"formula": "Pd2Zn11", "space_group": "I-43m", "share_of_atoms": 0.236, "formation_energy_eV_per_atom": -0.261, "structure_is_by_analogy": true}, {"formula": "Pd2Al3", "space_group": "P-3m1", "share_of_atoms": 0.182, "formation_energy_eV_per_atom": -0.804, "structure_is_from": "the Materials Project"}], "energy_above_that_mixture_meV_per_atom": 92}, "notes_on_the_results": {"notes": ["No lower state came from starting with parallel spins.", "Its electrons could fill whole bands, but these overlap the next by at least 1.91 eV."]}, "run_times": {"relaxation_and_ground_state": ["The learned potential PET-MAD, first guess at the structure, which DFT may not use (10 atoms): 11 s on 4 vCPUs (Intel Xeon).", "r²SCAN single point, 5 runs (10 atoms): from 5 s (72 k-points, spin-polarised) to 13 s (550 k-points) on 4 vCPUs (AMD EPYC), summing to 44 s.", "r²SCAN relaxation (10 atoms, 252 k-points, 6 steps): 11 s on 4 vCPUs (AMD EPYC).", "r²SCAN relaxation (10 atoms, 550 k-points, 4 steps): 7 s on 16 vCPUs (Intel Xeon).", "r²SCAN single point with band energies (10 atoms, 288 k-points, bands at 168 k-points): 8 s on 16 vCPUs (Intel Xeon).", "Together these used 8.4 vCPU-minutes."]}}